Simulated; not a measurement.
{"formula": "SrZn2Sn2", "space_group": "P4/nmm", "property": "Bader charges", "method": {"name": "r²SCAN, with Bader's analysis of the density", "program": "our DFT code", "known_error": "In our tests on over 100 crystals, our DFT code's and VASP's mean charges of an element differed by 0.01 e in the median, and by about 0.3 e at most, in perchlorates, where our DFT code's match a calculation with all the electrons."}, "notes": ["Sites are numbered by element in the order of the structure's list, and are given only where an element's atoms differ by 0.05 e or more.", "A Bader charge is not an oxidation state: in a salt it's usually smaller, and in an alloy it also counts how the atoms share the space.", "Our own script averages the atoms' charges, and gives any maximum of the density on a bond between two like atoms of a non-metal or metalloid to those atoms.", "Electrons between the atoms, as in an electride, count as an atom's unless the density has a maximum there.", "The values leave out spin–orbit coupling."], "structure": {"origin_choice": 2, "cell": {"a": 4.645, "c": 11.29}, "sites": [["Sr", "2c", 0.25, 0.25, 0.2433], ["Zn", "2a", 0.75, 0.25, 0], ["Zn", "2c", 0.25, 0.25, 0.637], ["Sn", "2b", 0.75, 0.25, 0.5], ["Sn", "2c", 0.25, 0.25, 0.8687]], "relaxed_in": "r²SCAN", "starting_structure": "a calculated one from the Alexandria database"}, "values": {"mean_charges_e": {"Sr": 1.41, "Zn": -0.11, "Sn": -0.59}, "charges_of_unlike_sites_e": {"Zn1": -0.03, "Zn2": -0.19, "Sn1": -0.41, "Sn2": -0.77}, "mean_basin_volumes_Å3": {"Sr": 20.7, "Zn": 19.6, "Sn": 31.0}}, "ground_state": {"method": "r²SCAN", "program": "our DFT code", "energy_above_hull_meV_per_atom": 0, "magnetic_order": "none"}, "run_times": {"this_property": ["Our DFT code, r²SCAN single point with Bader charges (10 atoms, 384 k-points): 30 s on 4 vCPUs (AMD EPYC)."]}}